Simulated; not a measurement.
{"formula": "Na3PS4", "space_group": "I-43m", "property": "dielectric response", "method": {"name": "r²SCAN perturbation theory, at 0 K", "program": "dft", "known_error": "In our tests against measurements, in r²SCAN, electronic permittivities of main-group and closed-shell compounds were typically 4% too high (65 crystals), and static ones under 20 were 4% off (85, mostly measured at room temperature)."}, "notes": ["The indices and the reflectance, at normal incidence, hold well below the gap and above the vibrations, and the polarisability is by Clausius and Mossotti's relation.", "Tensors have x along a and y in the plane of a and b, and a Born tensor is that of the atom at its site's listed position, with a row for each direction of the field.", "The listed frequencies are harmonic, at Γ and transverse, with each degenerate set given once. Stability away from Γ wasn't calculated.", "The static permittivity is for a cell that keeps its shape, so it leaves out any part from a piezoelectric strain.", "The remaining notes are on the crystal's structure and ground state.", "The gap in r²SCAN is typically 20 to 30% too narrow, by our tests."], "structure": {"cell": {"a": 6.977}, "sites": [["Na", "6b", 0, 0.5, 0.5], ["P", "2a", 0, 0, 0], ["S", "8c", 0.1705, 0.1705, 0.1705]], "relaxed_in": "r²SCAN", "starting_structure": "a calculated one from the Open Quantum Materials Database"}, "values": {"static_permittivity": 11.1, "electronic_permittivity": 3.91, "ionic_permittivity": 7.24, "refractive_index": 1.98, "principal_refractive_indices": [1.978, 1.978, 1.978], "birefringence": 0.0, "reflectance_below_the_gap": 0.108, "electronic_polarisability_Å3_per_formula_unit": 20.0, "static_permittivity_tensor": [[11.1, 0, 0], [0, 11.1, 0], [0, 0, 11.1]], "electronic_permittivity_tensor": [[3.91, 0, 0], [0, 3.91, 0], [0, 0, 3.91]], "born_charges_e": [{"site": "Na", "mean": 1.19, "tensor": [[1.42, 0, 0], [0, 1.08, 0], [0, 0, 1.08]]}, {"site": "P", "mean": 2.76}, {"site": "S", "mean": -1.59, "tensor": [[-1.59, -0.32, -0.32], [-0.32, -1.59, -0.32], [-0.32, -0.32, -1.59]]}], "infrared_active_frequencies_cm-1": [73, 192, 281, 523], "permittivity_that_each_adds": [5.42, 0.98, 0.36, 0.48], "other_optical_frequencies_cm-1": [119, 170, 222, 406], "highest_polar_longitudinal_frequency_cm-1": 557}, "measured": ["Measured on Na3PS4 (P-421c): highest zone-centre phonon 570 cm⁻¹ (powder, 100 K, Raman)."], "ground_state": {"method": "r²SCAN", "program": "dft", "energy_above_hull_meV_per_atom": 6, "magnetic_order": "none"}, "notes_on_the_results": {"notes": ["Of the 7.24 that the ions add to the mean permittivity, 5.42 comes from the vibration at 73 cm⁻¹ (kinetic energy 83% Na and 12% S) and 0.98 from that at 192 cm⁻¹ (81% Na and 13% S). The polar vibrations' mean frequency, weighted by what each adds and taken over inverse squares, is 83 cm⁻¹.", "The lowest optical vibration's kinetic energy is 83% Na and 12% S, and the highest one's 63% P and 37% S.", "The remaining notes are on the crystal's structure and ground state.", "The crystal lies 6 meV per atom above another structure of this formula, a measured one (COD 7229732) in space group P-42_1c."]}, "run_times": {"this_property": ["r²SCAN DFPT Γ-point phonons, permittivity and Born charges with their ground state (8 atoms, 5×5×5 k-mesh, further k-points of its own for the field's response): 24 s on 16 vCPUs (Intel Xeon)."]}}